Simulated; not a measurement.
{"formula": "Li4SeO5", "space_group": "C2/c", "property": "elastic stiffness", "method": {"name": "r²SCAN, from the stresses under strains of about 1% with the atoms relaxed, at 0 K", "program": "dft", "known_error": "In our tests of r²SCAN on semiconductors and insulators without moments, the bulk modulus was typically 6% from the measured one (167 crystals), and the shear modulus 4%, mostly too high (57)."}, "notes": ["The constants are the independent ones, in Voigt's notation, with x along a and y in the plane of a and b.", "The first three moduli are a polycrystal's, as Hill's means of Reuss's and Voigt's bounds, and they give the sound speeds and the Debye temperature. The hydrostatic bulk modulus is a single crystal's, in the limit of zero pressure. The minimum conductivity is Cahill's estimate of what vibrations alone would carry in the same solid fully disordered, at high temperature, and isn't the crystal's.", "An elastically stable crystal can still have unstable vibrations.", "The remaining notes are on the crystal's structure and ground state.", "The gap in r²SCAN is typically 20 to 30% too narrow, by our tests."], "caution": "The crystal's structure or ground state is in some doubt; see the notes after the results.", "structure": {"cell": {"a": 8.692, "b": 5.725, "c": 7.797, "beta": 98.22}, "sites": [["Li", "8f", 0.1063, 0.1717, 0.4432], ["Li", "8f", 0.1984, 0.3354, 0.1464], ["Se", "4e", 0, 0.6714, 0.25], ["O", "4e", 0, 0.3711, 0.25], ["O", "8f", 0.0889, 0.1785, 0.9265], ["O", "8f", 0.178, 0.3288, 0.6596]], "relaxed_in": "r²SCAN", "starting_structure": "a calculated one from the Materials Project"}, "values": {"bulk_modulus_GPa": 75.0, "shear_modulus_GPa": 43.3, "young_modulus_GPa": 109, "poisson_ratio": 0.26, "elastically_stable": true, "elastic_constants_GPa": {"C11": 161, "C12": 53.7, "C13": 22.3, "C22": 106, "C23": 61.7, "C33": 133, "C44": 32.7, "C55": 54.2, "C66": 70.4, "C15": 16.7, "C25": 3.1, "C35": -20.4, "C46": -17.6}, "density_g_per_cm3": 3.23, "hydrostatic_bulk_modulus_GPa": 74.9, "bulk_modulus_bounds_GPa": [74.9, 75.0], "shear_modulus_bounds_GPa": [37.6, 48.9], "universal_anisotropy_index": 1.5, "bulk_over_shear_modulus": 1.73, "young_moduli_along_x_y_z_GPa": [130, 64.2, 87.8], "linear_compressibilities_along_x_y_z_per_TPa": [3.96, 4.67, 4.73], "longitudinal_sound_speed_km_per_s": 6.41, "transverse_sound_speed_km_per_s": 3.66, "mean_sound_speed_km_per_s": 4.07, "debye_temperature_K": 570, "minimum_lattice_thermal_conductivity_W_per_m_K": 1.7}, "ground_state": {"method": "r²SCAN", "program": "dft", "energy_above_hull_meV_per_atom": 0, "magnetic_order": "none"}, "notes_on_the_results": {"notes": ["The remaining notes are on the crystal's structure and ground state.", "Learned potentials relaxed some other structures of this formula and put them higher, and DFT didn't calculate them, so one may still be lower."]}, "run_times": {"this_property": ["r²SCAN relaxation in a fixed cell for the elastic constants, 9 runs (20 atoms, 100 k-points): from 9 s (1 step) to 20 s (5 steps) on 16 vCPUs (AMD EPYC), summing to 2.3 min."]}}